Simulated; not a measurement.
{"formula": "KSb(PO4)2", "space_group": "R-3", "property": "Seebeck coefficient against doping and temperature", "of": {"carriers": "holes"}, "method": {"name": "Boltzmann equation at a constant relaxation time, on HSE06's bands with spin–orbit coupling, as our own script fitted them to its levels and r²SCAN's", "program": "The DFT code and BoltzTraP2 26.3.1", "known_error": "In our only tests with gaps over 1 eV in r²SCAN, on three oxides and TiCoSb, whose gaps reach 2.2 eV, it fell short of all 14 measured coefficients, typically by a third. Our checks add no k-points between the lines that a note describes, so a value can occasionally be off by several times what they show, above all where many bands cross near an edge, as in a supercell."}, "notes": ["Each mass is that of one parabolic band with as many holes and the same conductivity or Seebeck coefficient.", "The values without an axis are for grains of all orientations side by side.", "While one sign of carrier conducts, the coefficient depends on how the relaxation time changes with energy, and not on its length. The second set of values has scattering in proportion to the density of states, which in doped crystals missed measurements by more, nearly always falling short, and sometimes had the wrong sign.", "Doping only moves the Fermi level in the static crystal's bands, which is crude at 10²¹ per cm³. Phonon drag and polarons are left out, and whether the crystal can be so doped or so heated isn't calculated.", "The remaining notes are on the crystal's structure and ground state.", "The gap in r²SCAN is typically 20 to 30% too narrow, by our tests."], "caution": "Some of these results are doubtful; see the notes after them.", "structure": {"cell": {"a": 4.784, "c": 25.423}, "sites": [["K", "3a", 0, 0, 0], ["Sb", "3b", 0, 0, 0.5], ["P", "6c", 0, 0, 0.2355], ["O", "6c", 0, 0, 0.2936], ["O", "18f", 0.017, 0.3787, 0.8792]], "relaxed_in": "r²SCAN", "starting_structure": "a calculated one from the Materials Project"}, "values": {"net_doping_per_cm3": [1e+18, 1e+19, 1e+20, 1e+21], "seebeck_coefficient_microvolt_per_K": {"300 K": [718, 520, 326, 153], "600 K": [806, 608, 410, 216], "900 K": [841, 643, 444, 246]}, "seebeck_coefficient_with_scattering_by_density_of_states_microvolt_per_K": {"300 K": [634, 436, 244, 80], "600 K": [738, 539, 342, 153], "900 K": [792, 593, 395, 200]}, "seebeck_coefficient_by_axis_microvolt_per_K": {"a": {"300 K": [713, 515, 319, 144], "600 K": [797, 599, 401, 206], "900 K": [833, 634, 436, 238]}, "c": {"300 K": [723, 525, 330, 159], "600 K": [813, 614, 416, 222], "900 K": [847, 648, 450, 252]}}, "conductivity_over_relaxation_time_1e18_per_ohm_m_s": {"300 K": [0.0081, 0.081, 0.8, 7.3], "600 K": [0.0056, 0.056, 0.55, 5.1], "900 K": [0.0039, 0.039, 0.38, 3.6]}, "conductivity_over_relaxation_time_by_axis_1e18_per_ohm_m_s": {"a": {"300 K": [0.0052, 0.052, 0.51, 4.6], "600 K": [0.0034, 0.034, 0.33, 3.0], "900 K": [0.0022, 0.022, 0.22, 2.1]}, "c": {"300 K": [0.014, 0.14, 1.4, 13], "600 K": [0.01, 0.1, 0.99, 9.3], "900 K": [0.0071, 0.071, 0.71, 6.7]}}, "fermi_level_below_the_valence_band_top_eV": {"300 K": [-0.14, -0.08, -0.02, 0.06], "600 K": [-0.36, -0.24, -0.12, 0.0], "900 K": [-0.61, -0.43, -0.25, -0.07]}, "conductivity_mass_in_electron_masses": {"300 K": [3.5, 3.5, 3.5, 3.9], "600 K": [5.1, 5.1, 5.1, 5.5], "900 K": [7.3, 7.3, 7.4, 7.8]}, "seebeck_mass_in_electron_masses": {"300 K": [5.7, 5.7, 5.8, 6.3], "600 K": [5.6, 5.6, 5.6, 5.5], "900 K": [4.9, 4.9, 4.9, 4.7]}, "highest_power_factor_over_relaxation_time_1e10_W_per_m_K2_s": {"300 K": 17, "600 K": 24, "900 K": 22}, "doping_at_that_power_factor_per_cm3": {"300 K": 1e+21, "600 K": 1e+21, "900 K": 1e+21}, "seebeck_coefficient_at_that_power_factor_microvolt_per_K": {"300 K": 153, "600 K": 216, "900 K": 246}, "gap_of_these_bands_eV": 5.22}, "ground_state": {"method": "r²SCAN", "program": "dft", "energy_above_hull_meV_per_atom": 0, "magnetic_order": "none"}, "notes_on_the_results": {"notes": ["The bands are r²SCAN's, corrected by a fit to HSE06's own levels at 44 k-points. Near the edges the fit misses a point that is left out of it by about 2 meV, on average.", "The bands have a gap of 5.22 eV, against a gap of 4.07 eV in r²SCAN with spin–orbit coupling.", "Within 0.3 eV of their top, the valence bands have maxima at the zone-boundary point k = (0, 0, 1.5) (one valley) and at the zone-boundary point k = (0, 0, 1.5) (one valley, 0.02 eV lower). Here k is in the reciprocal axes of the conventional cell. Valleys with a barrier of under 15 meV between them count as one. Where two bands cross, the interpolation can make the crossing look like a valley.", "The sums count the calculated bands' states within 1.2 eV of the band edges, with BoltzTraP2's limit on the Fermi function's argument (fd._FD_XMAX) set to 60. For the second set, our script finds the mean squared velocity at each energy in bins of 0.005 meV, on up to eight randomly shifted k-meshes.", "BoltzTraP2 interpolated the bands from 258 k-points that symmetry leaves distinct, and misses further points near the edges by about 1 meV. The crystal's lattice planes lie up to 8.5 Å apart, so each k-point near a band edge was put on a line of 16 across the zone, at right angles to those planes. As a check, the sums were repeated with lines of half as many, and with a Fourier series that is smoother from one line to the next, each time with other random shifts. That changes the given tables of Seebeck coefficients and conductivities by 3% or less, with a coefficient's size taken as at least 86 μV/K and at most 500.", "The highest power factor is sought among the dopings of 10¹⁷ to 10²¹ per cm³ that give the coefficient the carriers' own sign, and leave the Fermi level within 0.5 eV of the gap. At 300, 600 and 900 K it is still rising at one of those limits."]}, "run_times": {"this_property": ["r²SCAN+SOC single point with band energies, 4 runs (12 atoms, 64 k-points): from 6 s (bands at 8 k-points) to 21 s (bands at 64 k-points) on 16 vCPUs (Intel Xeon), summing to 55 s.", "Gaussian-process model of a hybrid's correction to the bands, 3 runs: 1 s each on 4 vCPUs (AMD EPYC), summing to 3 s.", "HSE06+SOC single point with band energies, 2 runs (12 atoms, 32 k-points, light settings): 2.4 min (bands at 16 k-points) and 2.9 min (bands at 20 k-points) on 16 vCPUs (Intel Xeon).", "r²SCAN+SOC single point with band energies (12 atoms, 64 k-points, bands at 178 k-points): 1.9 min on 16 vCPUs (Intel Xeon).", "BoltzTraP2, band interpolation and Boltzmann transport, 3 runs (12 atoms, 7 bands): from 19 s (130 irreducible k-points) to 22 s (258 irreducible k-points) on 4 vCPUs (AMD EPYC), summing to 62 s.", "BoltzTraP2, band interpolation and search for valleys (12 atoms, 7 bands, 86 irreducible k-points): 4 s on 4 vCPUs (AMD EPYC).", "Together these used 2.2 vCPU-hours."]}}